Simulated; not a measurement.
{"formula": "Ba2FeRhO6", "space_group": "Fm-3m", "property": "magnetic ordering temperature, exchange couplings and magnons", "method": {"name": "r²SCAN linear response, with a classical Monte Carlo", "program": "The DFT code and UppASD 6.0.2"}, "notes": ["These values belong to the calculated collinear order, which may well not be the real one, and another order would have others.", "The spins are turned slightly, with all the electrons free to relax, and the energy is mapped on E = −Σ J e·e over pairs of unit vectors, so a positive J favours parallel spins.", "The response leaves out the U with which the crystal was relaxed.", "The model leaves out anisotropy, which can hold a collinear order against a small gain.", "The Curie–Weiss temperature is much rougher than an ordering temperature, and can have the wrong sign where couplings compete.", "A coupling's neighbours are the number of such pairs that an atom of its first site has, on average.", "The remaining notes are on the crystal's structure and ground state.", "r²SCAN+U can choose the wrong magnetic order, or give one to a crystal that really has none."], "caution": "Some of these results are doubtful; see the notes after them.", "structure": {"cell": {"a": 8.019}, "sites": [["Ba", "8c", 0.25, 0.25, 0.25], ["Fe", "4a", 0, 0, 0], ["Rh", "4b", 0.5, 0.5, 0.5], ["O", "24e", 0.2531, 0, 0]], "relaxed_in": "r²SCAN+U (U = 2.5 eV on Fe)", "starting_structure": "a calculated one from the Alexandria database"}, "values": {"curie_temperature_K": null, "mean_field_temperature_K": null, "curie_weiss_temperature_K": 50, "model_keeps_the_order": false, "magnon_bandwidth_meV": null, "mean_spins_with_what_they_induce_μB": {"Fe": 7.0}, "chief_couplings": [{"pair": "Fe–Fe", "distance_Å": 5.67, "neighbours": 12, "J_meV": 6.5}, {"pair": "Fe–Fe", "distance_Å": 8.02, "neighbours": 6, "J_meV": -11.8}, {"pair": "Fe–Fe", "distance_Å": 9.82, "neighbours": 24, "J_meV": 0.21}]}, "ground_state": {"method": "r²SCAN+U", "program": "dft", "energy_above_hull_meV_per_atom": 9, "magnetic_order": "ferromagnetic"}, "notes_on_the_results": {"notes": ["An oxide or a halide without a gap is often a false metal, whose couplings can be far from the real crystal's.", "In this calculation it is a metal. The moments on Rh (1.23 μB) and O (0.29 μB) count as induced, and not as spins. Induced moments are by Hirshfeld's partitioning.", "All of one atom's couplings add up to: Fe +12.9 meV. The model fades them out between 12 and 24 Å, and each sum is of the faded ones, though the chief couplings are given whole.", "Cooled in UppASD, the model ends in a spiral or canted state, 30 meV per spin below this order. That gain is 82.2% of the cooled state's energy. In that state the Fe–Fe pairs at 5.67 Å that are parallel in this order have a mean cosine of 0.00, and the Fe–Fe pairs at 8.02 Å that are parallel in this order have a mean cosine of −1.00.", "In a classical Monte Carlo (UppASD) the cooled state orders at 195 K, against 282 K in mean field. Since that state isn't the collinear order that was calculated, neither of its temperatures is given as a value. Couplings from small turns may not hold so far from the calculated order, so they suggest only that turning some spins would lower it.", "The response is on a k-mesh of 729 points, with a smearing of 0.1 eV.", "A metal's distant couplings converge slowly. In our test on 142 metals of up to 16 atoms, by the force theorem, a k-mesh 1.5 times as fine, with the couplings faded out by 36 Å, changed the mean-field temperature by a median 1%. It changed those stiffnesses and magnon speeds that we would give as values by a median 3%, and one in ten by over 14%, and it reversed the order's stability against small turns in 9 of the metals.", "The remaining notes are on the crystal's structure and ground state.", "The Rh ions lie on a symmetry axis and, by a rough count from the net moment, may have their d level partly filled. Uniform strains that split it led to no clearly lower state, but no run started from a Jahn–Teller distortion that alternates from ion to ion. So r²SCAN+U could have missed a gap that needs such a distortion, or an order of the orbitals or charges.", "The crystal comes out as a metal with its U, which suits insulators: a U favours moments, and an order of charges or orbitals that would open a gap can be missed.", "The ground state leaves out spin–orbit coupling, which is strong on Rh, and can change or remove the moments, and with them the order and any gap."]}, "run_times": {"this_property": ["r²SCAN single point (10 atoms, 5×5×5 k-mesh, spin-polarised, light settings): 5 s on 4 vCPUs (AMD EPYC).", "r²SCAN single point with exchange couplings (10 atoms, 9×9×9 k-mesh, spin-polarised): 10 min on 4 vCPUs (Intel Xeon).", "UppASD, classical Heisenberg Monte Carlo temperature scan with the model's ground state (1 spin and 214 couplings per cell, supercells of some thousands of spins): 3.7 min on 2 vCPUs (AMD EPYC).", "Together these used 49 vCPU-minutes."]}}